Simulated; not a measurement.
{"formula": "SrMg2V2O8", "space_group": "I4_1cd", "property": "electric field gradients and quadrupole couplings", "method": {"name": "r²SCAN", "program": "dft", "known_error": "In our tests on 74 crystals, 83 quadrupole couplings of various elements lay typically 10% from the measured ones, and within 25% four times in five, though small ones can be far off."}, "notes": ["The gradients are for atoms at rest. Vzz is the tensor's principal value of largest size. A coupling is the size of eQVzz/h, for the isotope's tabulated quadrupole moment Q (Stone, IAEA, INDC(NDS)-0833, 2021). A site's number counts its element's sites in the structure's order.", "The remaining notes are on the crystal's structure and ground state.", "In our tests on thirteen oxides of pentavalent V, the gap in r²SCAN was from 13% narrower than the measured one to 30% wider, and more often wider."], "caution": "Some of these results are doubtful; see the notes after them.", "values": {"sites": {"Sr": {"Vzz_1e21_V_per_m2": 2.12, "asymmetry": 0.7, "isotope": "87Sr", "quadrupole_coupling_size_MHz": 15.6, "highest_NQR_line_MHz": 2.5}, "Mg": {"Vzz_1e21_V_per_m2": 0.6, "asymmetry": 0.93, "isotope": "25Mg", "quadrupole_coupling_size_MHz": 2.9, "highest_NQR_line_MHz": 0.777}, "V": {"Vzz_1e21_V_per_m2": -1.94, "asymmetry": 0.46, "Vzz_axis": "at 78° to its shortest bond (to O)", "isotope": "51V", "quadrupole_coupling_size_MHz": 2.44, "highest_NQR_line_MHz": 0.512}, "O1": {"Vzz_1e21_V_per_m2": 2.06, "asymmetry": 0.54, "isotope": "17O", "quadrupole_coupling_size_MHz": 1.28, "highest_NQR_line_MHz": 0.365}, "O2": {"Vzz_1e21_V_per_m2": 2.13, "asymmetry": 0.78, "isotope": "17O", "quadrupole_coupling_size_MHz": 1.32, "highest_NQR_line_MHz": 0.363}, "O3": {"Vzz_1e21_V_per_m2": 2.82, "asymmetry": 0.56, "isotope": "17O", "quadrupole_coupling_size_MHz": 1.74, "highest_NQR_line_MHz": 0.496}, "O4": {"Vzz_1e21_V_per_m2": 2.81, "asymmetry": 0.73, "isotope": "17O", "quadrupole_coupling_size_MHz": 1.74, "highest_NQR_line_MHz": 0.482}}}, "structure": {"cell": {"a": 12.23, "c": 8.446}, "sites": [["Sr", "8a", 0, 0, 0], ["Mg", "16b", 0.1662, 0.1688, 0.2825], ["V", "16b", 0.0807, 0.2604, 0.9129], ["O", "16b", 0.001, 0.1723, 0.3165], ["O", "16b", 0.0024, 0.3538, 0.5032], ["O", "16b", 0.157, 0.1821, 0.043], ["O", "16b", 0.16, 0.3305, 0.7763]], "relaxed_in": "r²SCAN", "starting_structure": "a calculated one from the Materials Cloud three-dimensional crystals database, as copied in the data set Massive Atomic Diversity"}, "ground_state": {"method": "r²SCAN", "program": "dft", "energy_above_hull_meV_per_atom": 0, "magnetic_order": "none"}, "notes_on_the_results": {"notes": ["By Löwdin's projections, V's d orbitals hold 3.27 electrons, and dxy + dx²−y² − (dxz + dyz)/2 − dz² is +0.01, with z along the axis of Vzz. These counts move charge from anions to cations, so they compare only between sites with like neighbours, and to about 0.03 electron. A positive imbalance makes Vzz more positive, but uneven p orbitals, which aren't counted, often outweigh it.", "Where the asymmetry is near 1, Vzz's sign and axis say little."]}, "run_times": {"this_property": ["r²SCAN single point with electric field gradients (52 atoms, 81 k-points): 25 s on 16 vCPUs (AMD EPYC).", "r²SCAN single point (52 atoms, 81 k-points): 36 s on 16 vCPUs (AMD EPYC).", "Together these used 16 vCPU-minutes."]}}